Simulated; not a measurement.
{"formula": "Rh5ZnB2", "space_group": "Immm", "property": "orbital make-up of the electronic states", "method": {"name": "r²SCAN, with Löwdin's projections of the states", "program": "our DFT code", "known_error": "In our tests on 61 crystals, our DFT code and VASP agreed within 0.05 eV on a centre and 1 point on a share nine times in ten, but another choice of orbitals often changes a share by 10 to 60% of itself, and typically moves a centre by 0.1 eV, or by 0.3 for an early metal's d and 0.7 for a metal's p."}, "notes": ["Our DFT code projects the states on free atoms' orbitals, made orthogonal by Löwdin's method, and our own script averages over energy, so counts and shares are approximate.", "A shell's centre is the mean energy of the middle 80% of its filled states, over all its element's atoms, and its marks are the means around their 10% and 90% points. Its count includes its share of the bonds, so a formally empty shell has one too.", "In our tests against measurement (in arXiv:1505.05245 and arXiv:2007.11150), r²SCAN put the d states of Zn and Cd 1.6 to 3.2 eV too high.", "Energies are from the Fermi level, and states are counted down to −12 eV, or −17 for Zn 3d and B 2p. A shell may have gaps between its marks, so its centre is a mean and needn't be a level. Weight in a distant band can pull a mark far out, and the centre too.", "Densities of states are of both spins, and are converged to about 5%, except beside narrow peaks and in dips. Those at the Fermi level are averaged over about 0.1 eV, so beside a steep edge they take in its tail.", "The rest of the states lies in shells that aren't named, such as most elements' outer s, or in no orbital, as between the atoms. Most metals' empty p shells aren't projected on, so their neighbours' counts and shares take in part of that weight."], "values": {"filled_shells": {"Rh 4d": {"electrons_per_atom": 8.2, "centre_eV": -3.0, "lower_mark_eV": -5.9, "upper_mark_eV": -0.7}, "Zn 3d": {"electrons_per_atom": 10.0, "centre_eV": -6.98, "lower_mark_eV": -7.2, "upper_mark_eV": -6.3}, "B 2p": {"electrons_per_atom": 2.3, "centre_eV": -4.75, "lower_mark_eV": -6.7, "upper_mark_eV": -1.6}}, "states_at_the_fermi_level_per_eV_per_atom": 0.68, "mean_states_per_eV_per_atom_in_ranges_from_the_fermi_level": {"−1.5 to 0 eV": 0.93, "−0.3 to 0 eV": 0.69, "0 to 0.3 eV": 0.66, "0 to 1.5 eV": 0.42}, "shares_at_the_fermi_level_percent": {"Rh 4d": 86, "B 2p": 5, "the rest": 9}, "states_at_the_fermi_level_per_eV_per_atom_of_its_element": {"Rh 4d": 0.93, "Zn 3d": 0.017, "B 2p": 0.14}}, "structure": {"cell": {"a": 2.837, "b": 5.563, "c": 12.304}, "sites": [["Rh", "2a", 0, 0, 0], ["Rh", "8l", 0, 0.2537, 0.3474], ["Zn", "2d", 0.5, 0, 0.5], ["B", "4i", 0, 0, 0.2159]], "relaxed_in": "r²SCAN", "starting_structure": "a calculated one from the Alexandria database"}, "ground_state": {"method": "r²SCAN", "program": "our DFT code", "energy_above_hull_meV_per_atom": 28, "magnetic_order": "none"}, "notes_on_the_results": {"notes": ["Within 1.5 eV of the Fermi level the density of states, per eV and atom and averaged over about 0.1 eV, is highest (1.17) at −1.25 eV. Within 1.5 eV of the Fermi level it is lowest (0.27) at +1.10 eV."]}, "run_times": {"this_property": ["Our DFT code, r²SCAN single point with density of states (8 atoms, 13×13×13 k-mesh, 24×24×24 k-mesh for the density of states): 62 s on 16 vCPUs (AMD EPYC)."]}}